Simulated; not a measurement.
{"formula": "SrOsTeO6", "space_group": "P312", "property": "altermagnetism and spin splitting", "method": {"name": "r²SCAN", "program": "dft", "known_error": "Its classing of a given order agreed with a second analysis for all 137 antiferromagnets in our tests, so it is as sure as the calculated order and structure."}, "notes": ["The values leave out spin–orbit coupling.", "The remaining notes are on the crystal's structure and ground state.", "The ground state's two gaps alone don't show whether spin–orbit coupling has inverted the bands.", "With spin–orbit coupling a gap in r²SCAN is usually too narrow, unless the bands are inverted, so it needn't be nearer the real one than the gap without.", "The magnetic orders were compared without spin–orbit coupling, which is strong on Os, and can change which is lowest.", "r²SCAN can choose the wrong magnetic order, or give one to a crystal that really has none."], "caution": "The crystal's structure or ground state is in some doubt; see the notes after the results.", "values": {"is_altermagnet": false, "largest_spin_moment_within_a_sphere_μB": 1.08}, "structure": {"cell": {"a": 5.301, "c": 5.33}, "sites": [["Sr", "1a", 0, 0, 0], ["Os", "1d", "1/3", "2/3", 0.5], ["Te", "1f", "2/3", "1/3", 0.5], ["O", "6l", 0.0026, 0.3722, 0.7012]], "relaxed_in": "r²SCAN", "starting_structure": "a calculated one from the Alexandria database"}, "ground_state": {"method": "r²SCAN", "program": "dft", "energy_above_hull_meV_per_atom": 24, "magnetic_order": "antiferromagnetic"}, "notes_on_the_results": {"notes": ["In the calculated order, spins are parallel out to 5.30 Å, and opposed in all of the Os–Os pairs at 5.33 Å and in all at 7.52 Å. The real crystal's pattern can be another.", "It isn't an altermagnet, since a translation takes one spin's atoms to the other's, which makes the two spins' bands the same at every k-point. None of the orders that were searched is one.", "The remaining notes are on the crystal's structure and ground state.", "Without a U, the gap in r²SCAN of a compound with moments on an open d shell can be several times too narrow.", "By the formula's charges, its Os has four 5d electrons, and in an octahedron spin–orbit coupling usually leaves such an ion with no moment (J = 0). So the real crystal may well have no moments on Os, and no order of them. In our tests K₂OsBr₆ and Ba₂YIrO₆ kept their moments even with the coupling, though both are really non-magnetic (Warzanowski et al., doi:10.1103/PhysRevB.108.125120, 2023; and Hammerath et al., arXiv:1707.06027, 2017)."]}}